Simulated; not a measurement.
{"formula": "K2EuSiSe5", "space_group": "P2_1/c", "property": "relaxed structure and ground state", "method": {"name": "r²SCAN0", "program": "our DFT code", "in_general": "The crystal is relaxed with density functional theory in our DFT code, a plane-wave PAW code, using r²SCAN0, a hybrid of r²SCAN with a quarter of exact exchange, with spin. DFT starts from a learned potential's guess (PET-MAD or PET-OMat) where that lies near the starting structure, and from the starting structure too where the guess goes far. A few collinear magnetic orders are tried wherever a moment survives, and the relaxation keeps the starting symmetry unless such an order lowers it. All this is at 0 K, for perfectly ordered crystals, without zero-point energy, spin–orbit coupling, a Hubbard U or long-range dispersion forces. Here r²SCAN relaxes each crystal first and searches its magnetic orders. r²SCAN0 then relaxes it again on a coarser k-mesh, and its energy is corrected to the usual mesh by the change that r²SCAN shows between the two. In HSE06, where we tested it, that leaves an error of about 2 meV per atom in an insulator, and up to 20 in a metal. Where both functionals give a crystal no moments and a gap of over 0.15 eV, and r²SCAN shows that the coarser mesh displaces its structure, that is corrected in the same way.", "caveats": ["With divalent europium a hybrid's gap can depend on the code. In HSE06, on the same structures of 18 such crystals, VASP's gap was 6 to about 75% narrower than that of our DFT code, with a median of 13%. The difference was mostly about 0.2 eV, so it matters most in narrow gaps. Our DFT code is probably nearer to HSE06's own result, since its all-electron and PAW gaps agreed within 3% in three such crystals, though no independent code has confirmed that."]}, "notes": ["Eu's 4f electrons are in the valence. Functionals often place such levels poorly, and we haven't tested r²SCAN0 on them."], "structure": {"cell": {"a": 11.729, "b": 9.908, "c": 8.95, "beta": 91.61}, "sites": [["K", "4e", 0.0627, 0.1946, 0.0484], ["K", "4e", 0.197, 0.5575, 0.8755], ["Eu", "4e", 0.4835, 0.232, 0.1069], ["Si", "4e", 0.2525, 0.0241, 0.7886], ["Se", "4e", 0.0752, 0.5105, 0.196], ["Se", "4e", 0.241, 0.6188, 0.4936], ["Se", "4e", 0.2858, 0.2401, 0.8524], ["Se", "4e", 0.3963, 0.5379, 0.1416], ["Se", "4e", 0.4034, 0.566, 0.6511]], "relaxed_in": "r²SCAN0", "starting_structure": "a measured one from the Crystallography Open Database", "before_relaxation": {"space_group": "P2_1/c", "cell": {"a": 11.669, "b": 9.844, "c": 8.917, "beta": 91.58}, "sites": [["K", "4e", 0.0602, 0.1973, 0.0443], ["K", "4e", 0.1959, 0.5581, 0.8718], ["Eu", "4e", 0.4838, 0.2337, 0.1029], ["Si", "4e", 0.2526, 0.0218, 0.7879], ["Se", "4e", 0.0742, 0.5159, 0.1947], ["Se", "4e", 0.2427, 0.622, 0.4944], ["Se", "4e", 0.2855, 0.2404, 0.8495], ["Se", "4e", 0.3977, 0.5405, 0.139], ["Se", "4e", 0.4063, 0.5638, 0.6556]]}}, "values": {"volume_Å3_per_atom": 28.88, "density_g_per_cm3": 4.17, "formation_energy_eV_per_atom": -1.343, "band_gap_eV": 3.29, "least_direct_gap_eV": 3.32, "magnetic_order": "ferromagnetic", "net_spin_moment_μB_per_formula_unit": 7.0, "largest_atomic_spin_moment_μB": 6.95}, "measured": ["Measured at 171 K: a = 11.669 Å, b = 9.844 Å, c = 8.917 Å and β = 91.58° (Evenson and Dorhout, Inorganic Chemistry, 2001; COD 4319632). The relaxed volume is 1.5% larger. In the measured cell, the relaxed fractional coordinates put every atom within 0.06 Å of its measured place."], "notes_on_the_results": {"notes": ["Relaxed K₂EuSiSe₅: space group P2_1/c, 36 atoms in the primitive cell, 28.88 Å³ per atom, 4.17 g/cm³", "Neighbours: K1 has 8 Se at 3.22 to 3.97 Å, 1 Si at 3.67 Å and 1 K at 3.99 Å. K2 has 7 Se at 3.19 to 3.52 Å. Eu has 9 Se at 3.13 to 3.56 Å. Si has 4 Se (1 at 2.24, 2 at 2.25 and 1 at 2.32 Å) [SiSe₄ tetrahedron, angles 97 to 116°]. Se1 has 1 Si at 2.24 Å and 6 K at 3.27 to 3.97 Å. Se2 has 1 Si at 2.32 Å, 1 Se at 2.40 Å (Si–Se–Se 106°), 4 K at 3.41 to 3.78 Å and 1 Eu at 3.56 Å. Se3 has 1 Si at 2.25 Å, 2 Eu at 3.20 and 3.25 Å and 3 K (1 at 3.22, 1 at 3.32 and 1 at 3.78 Å). Se4 has 1 Si at 2.25 Å, 3 Eu (1 at 3.22, 1 at 3.25 and 1 at 3.51 Å) and 1 K at 3.30 Å. Se5 has 1 Se at 2.40 Å, 3 Eu (1 at 3.13, 1 at 3.16 and 1 at 3.21 Å) and 1 K at 3.19 Å.", "DFT ends in this structure both from the starting structure and from a learned potential's guess. Those two relaxations were in r²SCAN, from whose result r²SCAN0 went on.", "Formation energy: −1.343 eV per atom, from bcc K (space group Im-3m), distorted bcc Eu (space group Cmme, antiferromagnetic in the lowest state that our search found in r²SCAN0), Si (space group Fd-3m) and trigonal Se (space group P3_121).", "Magnetism: ferromagnetic, with a net moment of 7.00 μB per formula unit (μ₀M = 0.314 T). The moments within atomic spheres, whose radii are about 0.4 of each atom's shortest bond and so grow with it, are Eu 6.95 μB. This order is the lowest that a search in r²SCAN found from 13 collinear starts. r²SCAN0 didn't give both parallel and opposed spins in states that can be compared, so no energy between orders is given. In r²SCAN itself, the best order with opposed spins lies within 0.1 meV per Eu of parallel spins.", "r²SCAN had relaxed the crystal to 28.66 Å³ per atom.", "Band gap (r²SCAN0): 3.29 eV, indirect, from a point near k = (0, 0.27, 0) to a point near k = (0.33, 0.02, 0.2). At their nearest, the two edges' k-points lie 0.28 Å⁻¹ apart. Both edges belong to the majority spin. The least direct gap within one spin is 3.32 eV, at a point near k = (0.33, 0.02, 0.2). On this structure r²SCAN's gap is 0.58 eV, and direct. Here k is in the reciprocal axes of the conventional cell."]}, "run_times": {"this_calculation": ["The learned potential PET-OMat, first guess at the structure, which DFT may not use (36 atoms): 8 s on 4 vCPUs (Intel Xeon).", "Our DFT code, r²SCAN single point, 25 runs (spin-polarised): from 17 s (36 atoms, 12 k-points) to 3.2 min (36 atoms, 64 k-points) on 16 vCPUs, summing to 26 min.", "Our DFT code, r²SCAN single point (36 atoms, 4 k-points, spin-polarised): 48 s on 4 vCPUs (Intel Xeon).", "Our DFT code, r²SCAN relaxation, 2 runs (36 atoms, spin-polarised): 62 s (12 k-points, 8 steps) and 2.9 min (24 k-points, 10 steps) on 16 vCPUs (AMD EPYC).", "Our DFT code, r²SCAN0 single point, 2 runs (36 atoms, 4 k-points, spin-polarised): 40 s to 1.9 min each on 32 vCPUs (AMD EPYC).", "Our DFT code, PBEsol+U single point (36 atoms, 4 k-points, spin-polarised): 84 s on 4 vCPUs (Intel Xeon).", "Our DFT code, r²SCAN0 single point (36 atoms, 4 k-points, spin-polarised): 13 min on 32 vCPUs (Intel Xeon).", "Our DFT code, r²SCAN0 relaxation (36 atoms, 4 k-points, spin-polarised, 9 steps): 4.1 min on 32 vCPUs (AMD EPYC).", "Our DFT code, r²SCAN single point with band energies, 3 runs (36 atoms, 54 k-points, spin-polarised): from 3.3 min (bands at 28 k-points) to 3.6 min (bands at 34 k-points) on 16 vCPUs (Intel Xeon), summing to 11 min.", "Our DFT code, r²SCAN0 single point with band energies (36 atoms, 4 k-points, bands at 2 k-points, spin-polarised): 88 s on 32 vCPUs (AMD EPYC).", "Together these used 22 vCPU-hours."]}}